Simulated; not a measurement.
{"material": "Fm-3m CaF₂(110) on Fm-3m Pt(110)", "what": "A dielectric film's permittivity, and the inverse capacitance of its ideal interface, calculated in r²SCAN+rVV10", "check_against_measurements": "The interface capacitance from this method failed its check against measurements, so it is only an ideal, abrupt interface's and shouldn't be taken for a real device's. On six measured capacitors it did worse than guessing, being about 60 m²/F too low for two of amorphous Al₂O₃, for which sapphire stood in, and from 7 too low to 9 too high for the others. The permittivities were far better than guessing, but also missed the bars that were set beforehand: the static one through a few crystals with soft modes, and the electronic one narrowly.", "cell": {"method": "Both lattices are from r²SCAN+rVV10 in VASP, and the electrode is strained to fit the film. This is the pair's smallest fit, whose faces needn't be those that would grow. The learned potential PET-MAD, with D3's dispersion, relaxed 32 placings and chose the endings and how the two lie. r²SCAN+rVV10 in our DFT code then relaxed the stack to 0.01 eV/Å, within any symmetry that it nearly had, and with the electrode's last 3 Å held where that potential left it. The DFT runs have no spin. It wasn't searched for unstable modes, and nothing tests whether the two would react.", "film": {"bulk_lattice_lengths_A": [5.427, 5.427, 5.427], "atoms": 33, "thickness_between_outer_atoms_A": 19.1, "plane_at_the_interface_before_relaxing": "1 Ca and 2 F"}, "electrode": {"bulk_lattice_lengths_A": [3.935, 3.935, 3.935], "atoms": 14, "thickness_between_outer_atoms_A": 8.4, "plane_at_the_interface_before_relaxing": "2 Pt", "strain_in_the_plane": "−2.5% and −2.5%"}, "shortest_distance_across": "2.39 Å, from the electrode's Pt to the film's F"}, "definitions": "The permittivity is along the film's normal. For a film of thickness t, 1/C per area is t/(ε ε₀) plus this one interface's inverse capacitance, and a capacitor's other interface adds its own. t counts from where the film would begin if all its atoms had the density of its middle, and each Å by which that plane is moved into the film adds 11.29/ε m²/F. A negative value only means that the film acts thinner than t. The added oxide thickness is the same quantity in Å of SiO₂. The electrode's imperfect screening is included. A small part of that, the Fermi level's rise within its bands, was worked out from its levels outside the program. Here t counts from 1.39 Å above the electrode's highest atom. Our DFT code's own output counts t from the input's dielectric_boundary, midway between the two sides, and lacks that small part, so it prints another value.", "with_relaxed_ions": {"method": "r²SCAN+rVV10, on 7×5 k-points with 0.15 eV of Gaussian smearing. A charged sheet over the film draws in 3×10¹² electrons per cm², and the values come from a straight line through the potential's change in the film. The ions relax in its field, at 0 K, with the film free along its normal and in shear but clamped in its plane. Constant forces cancel those that the first relaxation left.", "program": "Our DFT code (PAW, 500 eV)", "known_error": "The permittivity was a median of 4% from measurements at room temperature, on 39 crystals, but four of the five measured above 30 came out 18 to 110% too high. The inverse capacitance failed its check, and in trials on about 40 stacks a thicker film, a tighter relaxation or an electrode's finer k-mesh moved it by up to 0.8 m²/F, but for one that then fell into another structure.", "errors_from_the_lines_bend_and_any_leak_alone": {"permittivity": 0.008, "inverse_capacitance_m2_per_F": 0.02}, "static_permittivity": 6.92, "inverse_interface_capacitance_m2_per_F": -0.8, "added_oxide_thickness_A": -0.3}, "with_frozen_ions": {"method": "r²SCAN+rVV10, on 7×5 k-points with 0.15 eV of Gaussian smearing. A charged sheet over the film draws in 3×10¹² electrons per cm², and the values come from a straight line through the potential's change in the film. The ions are frozen.", "program": "Our DFT code (PAW, 500 eV)", "known_error": "The permittivity was 5% too high on average, against 36 measured crystals. This inverse capacitance wasn't compared with measurements. A k-mesh twice as fine moved it by up to 0.3 m²/F on ten electrodes. VASP repeated it within 0.5 on five of the six stacks that had a value in both codes.", "errors_from_the_lines_bend_and_any_leak_alone": {"permittivity": 0.0005, "inverse_capacitance_m2_per_F": 0.01}, "electronic_permittivity": 2.21, "inverse_interface_capacitance_m2_per_F": 0.9, "added_oxide_thickness_A": 0.3}, "bulk_crystal": {"method": "The dielectric response of the film's bulk crystal in r²SCAN+rVV10, along the film's normal, at 0 K and in a fixed cell", "program": "our DFT code", "known_error": "Against measurements, the electronic value was 5% too high on average (41 crystals). The static one was a median of 5% off (43), but up to 60% too high where a mode is soft, and over three times too high in rutile.", "pressure_at_this_lattice_GPa": -0.5, "static_permittivity": 7.05, "electronic_permittivity": 2.2}, "structure": {"about": "As relaxed above. The first 33 atoms are the film's.", "cell_in_the_plane_A": [[3.837, 0.0], [0.0, 5.427]], "symbols": "Ca F F Ca F F Ca F F Ca F F Ca F F Ca F F Ca F F Ca F F Ca F F Ca F F Ca F F Pt Pt Pt Pt Pt Pt Pt Pt Pt Pt Pt Pt Pt Pt", "positions_A": "0.00 5.43 35.68; 1.92 1.29 35.84; 1.92 4.14 35.84; 1.92 2.72 34.00; 0.00 4.07 33.90; 0.00 1.37 33.90; 0.00 5.43 31.98; 1.92 1.36 32.02; 1.92 4.07 32.02; 1.92 2.72 30.11; 0.00 4.07 30.09; 0.00 1.36 30.09; 0.00 0.00 28.18; 1.92 1.36 28.19; 1.92 4.07 28.19; 1.92 2.72 26.27; 0.00 4.07 26.27; 0.00 1.36 26.27; 0.00 0.00 24.36; 1.92 1.36 24.36; 1.92 4.07 24.36; 1.92 2.72 22.45; 0.00 4.07 22.45; 0.00 1.36 22.45; 3.84 5.43 20.55; 1.92 1.36 20.54; 1.92 4.07 20.54; 1.92 2.72 18.61; 3.84 4.07 18.63; 3.84 1.36 18.63; 3.84 0.00 16.76; 1.92 1.32 16.76; 1.92 4.11 16.76; 1.92 4.07 6.00; 3.84 2.72 7.29; 1.92 1.36 8.81; 3.84 2.72 10.21; 1.92 1.36 11.66; 3.84 2.72 13.10; 1.92 1.37 14.37; 1.92 1.36 6.00; 3.84 0.00 7.29; 1.92 4.07 8.81; 3.84 0.00 10.22; 1.92 4.08 11.66; 3.84 0.00 13.14; 1.92 4.06 14.37"}, "run_times": ["structure search with the learned potential PET-MAD and D3 (47 atoms): 91 s on 16 vCPUs (AMD EPYC).", "r²SCAN+rVV10 relaxation of the stack in our DFT code (47 atoms): 99 s on 16 vCPUs (Intel Xeon).", "r²SCAN+rVV10 gating of the stack with frozen ions in our DFT code (47 atoms): 130 s on 16 vCPUs (AMD EPYC).", "r²SCAN+rVV10 gating of the stack with relaxed ions in our DFT code (47 atoms): 292 s on 16 vCPUs (AMD EPYC).", "r²SCAN+rVV10 dielectric response of the bulk crystal in our DFT code (3 atoms): 15 s on 16 vCPUs (AMD EPYC)."]}